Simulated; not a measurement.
{"formula": "Mg4Rh7P6", "space_group": "Im-3m", "property": "plasma frequency and Fermi velocity", "method": {"name": "r²SCAN", "program": "The DFT code and BoltzTraP2 26.3.1", "known_error": "In our tests on 28 metals, its plasma frequencies missed the measured ones by 13% in the median and were mostly too high, most of all in the magnets Fe and FeSn, at 1.7 and 2.6 times the measured."}, "notes": ["BoltzTraP2 interpolated the bands from 104 irreducible k-points. The sums over the Fermi surface are at 300 K, without spin–orbit coupling. The plasma frequency is Drude's, unscreened. All electrons are taken to have one mean free path λ, which isn't calculated. Correlations that make electrons heavier are left out."], "structure": {"cell": {"a": 7.849}, "sites": [["Mg", "8c", 0.25, 0.25, 0.25], ["Rh", "2a", 0, 0, 0], ["Rh", "12d", 0.25, 0, 0.5], ["P", "12e", 0.3198, 0, 0]], "relaxed_in": "r²SCAN", "starting_structure": "a measured one from the Crystallography Open Database"}, "values": {"plasma_frequency_eV": 2.43, "rms_fermi_velocity_1e5_m_per_s": 3.37, "resistivity_times_mean_free_path_1e-16_ohm_m2": 30.3}, "ground_state": {"method": "r²SCAN", "program": "dft", "energy_above_hull_meV_per_atom": 0, "magnetic_order": "none"}, "run_times": {"this_property": ["r²SCAN single point with band energies (17 atoms, 6×6×6 k-mesh, bands at 20 k-points): 14 s on 4 vCPUs (AMD EPYC).", "r²SCAN single point with band energies, 4 runs (17 atoms, 6×6×6 k-mesh): from 9 s (bands at 47 k-points) to 26 s (bands at 320 k-points) on 16 vCPUs (AMD EPYC), summing to 67 s.", "BoltzTraP2, band interpolation and Boltzmann transport, 3 runs (17 atoms): from 3 s (5 bands, 20 irreducible k-points) to 4 s (6 bands, 104 irreducible k-points) on 4 vCPUs (AMD EPYC), summing to 11 s.", "Together these used 20 vCPU-minutes."]}}